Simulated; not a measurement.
{"formula": "Pd4AuIn3", "space_group": "P4/mmm", "property": "Mössbauer parameters", "of": {"nucleus": "197Au"}, "method": {"name": "r²SCAN", "program": "dft", "known_error": "Those of linear gold(I) were 11 to 38% too small, and those of square-planar gold(III) up to 1.9 mm/s off, most of all where the measured one is near zero."}, "notes": ["Spin–orbit coupling is left out, which can move the gradients at and beside Au and In. In our tests it moved some heavy elements' by next to nothing, and Bi's in Bi₂Se₃ by over half."], "values": {"sites": {"Au": {"isomer_shift_mm_per_s": null, "quadrupole_splitting_mm_per_s": -0.44, "Vzz_1e21_V_per_m2": -4.11, "asymmetry": 0, "Vzz_axis": "along c"}}}, "structure": {"cell": {"a": 4.516, "c": 6.685}, "sites": [["Pd", "4i", 0, 0.5, 0.2563], ["Au", "1a", 0, 0, 0], ["In", "1b", 0, 0, 0.5], ["In", "1c", 0.5, 0.5, 0], ["In", "1d", 0.5, 0.5, 0.5]], "relaxed_in": "r²SCAN", "starting_structure": "a calculated one from the Alexandria database"}, "ground_state": {"method": "r²SCAN", "program": "dft", "energy_above_hull_meV_per_atom": 16, "magnetic_order": "none"}, "notes_on_the_results": {"notes": ["The parameters are for atoms at rest. Velocities are for the γ ray of 77.3 keV. The splitting has the sign of eQVzz, for the ground level's tabulated quadrupole moment Q of +547 mb (Stone, IAEA, INDC(NDS)-0833, 2021).", "At Au the isomer shift comes out as +0.19 mm/s.", "By Löwdin's projections in the DFT code, Au's d orbitals hold 9.72 electrons, and dxy + dx²−y² − (dxz + dyz)/2 − dz² is −0.01, with z along the axis of Vzz. These counts move charge from anions to cations, so they compare only between sites with like neighbours, and to about 0.03 electron. A positive imbalance makes Vzz more positive, but uneven p orbitals, which aren't counted, often outweigh it.", "The isomer shift is against a source in Pt, from the density at the nucleus by a straight line that is fitted to the measured shifts of 12 sites. It misses those by nearly a fifth of their range, so the shift isn't given as a value.", "The remaining notes are on the crystal's structure and ground state.", "The crystal's relaxation began in space group Pmma with 16 atoms in the primitive cell, and ended within 0.03 Å of the higher symmetry of space group P4/mmm."]}, "run_times": {"this_property": ["r²SCAN single point with electric field gradients (8 atoms, 2,916 k-points): 52 s on 4 vCPUs (Intel Xeon).", "r²SCAN single point with electric field gradients on a coarser k-mesh as a check (8 atoms, 1,372 k-points): 43 s on 4 vCPUs (Intel Xeon).", "r²SCAN single point (8 atoms, 640 k-points): 29 s on 4 vCPUs (Intel Xeon).", "Together these used 8.3 vCPU-minutes."]}}